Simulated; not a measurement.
{"reaction": "W(CO)5(SMe2) → W(CO)5 + Me2S", "what": "Loss of SMe2 from pentacarbonyl(dimethyl sulfide)tungsten as a neutral molecule, in the gas", "ligands": {"CO": "carbonyl", "SMe2": "dimethyl sulfide"}, "about": "Each species is calculated as one uncharged molecule in vacuum, in its lowest form found, whatever its form in a real solid, liquid or vapour. Molecules are chosen to fill series, and some have never been made.", "series": ["Loss of SMe2 from M(CO)5(SMe2) as a neutral molecule, in the gas", "Loss of L from W(CO)5L as a neutral molecule, in the gas"], "method": {"program": "The DFT code, in Gaussian basis sets, with all electrons and scalar relativity (X2C).", "structures": "Shapes, conformers and spins were searched with the learned potential OrbMol-v2. The lowest few of each spin were then relaxed in PBE0-D3(BJ), which also gave the harmonic vibrations. That used x2c-TZVPPall on C and H, and the energies' basis on other atoms.", "energies": "Single points on those structures, each with a search for lower electronic states, in x2c-TZVPPall (quadruple zeta from K on) with added diffuse functions, and with no counterpoise correction. Open shells are unrestricted, and so is a singlet where that lowers it. Each species has the spin that is lowest in ωB97M-V, which is the main method. ωB97M(2) is a double hybrid. Its second-order term can fail badly for a partly filled d shell, above all in the first row.", "CCSD(T)": "On restricted Hartree–Fock orbitals, in x2c-TZVPPall, plus MP2's change on going to x2c-QZVPPall with added diffuse functions. Hf to Hg instead have cc-pwCVTZ-PP and cc-pwCVQZ-PP, with core potentials. The valence is correlated, with any shells just under it, and the rest is frozen. It isn't extrapolated to a complete basis.", "thermal_terms": "An ideal gas at 1 bar, of rigid rotors with PBE0-D3(BJ)'s unscaled harmonic vibrations. The entropy of modes under about 100 cm⁻¹ is damped by Grimme's formula. Only one conformer counts, so entropies and free energies of floppy molecules are rough. All the methods share these terms, and the spin–orbit shift.", "charges_and_bond_orders": "Intrinsic charges and spin populations come from the DFT code's own form of intrinsic atomic orbitals, and bond orders are Wiberg–Mayer indices in similar orbitals.", "spin_orbit_coupling": "Its shift is that of self-consistent two-component PBE0, in a triple-zeta basis with spin–orbit core potentials on heavy atoms. A light degenerate radical has its first-order lowering instead, and a free F, Cl or Br atom has its hydride's shift plus that lowering (an atom's from the DFT code's built-in PBE atom)."}, "check_against_measurements": "On 25 measured binding enthalpies of neutral ligands (mostly CO on transition metals, and amines and ethers on group 13), ωB97M-V is off by a mean of 13 kJ/mol (12%), and misses the marks that were set beforehand. Its changes between like molecules are 52% off, and 23 of the 27 clear ones have the right sign. The other methods' mean errors are PBE0-D3(BJ) 14% (a miss), r²SCAN-D4 17% (a miss), ωB97M(2) 27% (a miss), CCSD(T) 9.9% on 18. CCSD(T)'s leaves out 2 cases with a free Cu atom or opposed spins, withheld by a rule made after this check showed that such values can be far off.", "check_of_the_search": "Of 139 random reactions that were searched again, with 2.5 times the effort and other random starts, 0 of 263 species and 2 of 32 saddles came out over 4 kJ/mol lower. The largest fall in a barrier was 41 kJ/mol (13%). The reaction enthalpies moved by a mean of 0.1 kJ/mol (0.04%). That leaves out 1 whose repeat hadn't ended.", "products_less_reactants": {"enthalpy_at_298_K_kJ_per_mol": {"ωB97M-V": 153.5, "PBE0-D3(BJ)": 159.6, "r²SCAN-D4": 154.8, "ωB97M(2)": 166.9, "CCSD(T)": 158.5}, "agreement": "The 5 values agree on its sign. They span 13 kJ/mol, or 9% of ωB97M-V's.", "its_parts_kJ_per_mol": {"ωB97M-V electronic energy": 160.8, "spin–orbit shift": -0.9, "PBE0-D3(BJ) zero-point energy": -6.0, "heating to 298 K": -0.5}, "PBE0-D3(BJ)_entropy_at_298_K_J_per_mol_K": 165, "ωB97M-V_Gibbs_energy_at_1_bar_kJ_per_mol": {"298 K": 104, "500 K": 69, "700 K": 34}, "D3(BJ)_dispersion's_part_of_PBE0's_value_kJ_per_mol": 25.8}, "the_broken_bond_in_PBE0-D3(BJ)": {"ligand": "SMe2", "distances_Å": {"W–S": 2.54}, "bond_order": 0.38, "relaxed_force_constant_N_per_m": 112, "ligand's_intrinsic_charge_e": 0.27, "ligand's_Bader_charge_e": 0.1, "electronic_energy_to_part_the_unrelaxed_fragments_kJ_per_mol": 171, "their_relaxation_afterwards_kJ_per_mol": {"the rest": -4, "the ligand": -1}}, "ceilings_on_the_rate": {"method": "A rough ceiling, as no path was searched: the equilibrium constant, times the rate at which the two products would rejoin if every collision of hard spheres 5 Å across did so, and at most kT/h. A barrier to rejoining, a change of spin or the need to line up makes the real rate lower, perhaps by powers of ten. It's the forward rate alone, in the high-pressure limit, so a small molecule at a reactor's pressure can be far slower, and a surface far faster. The rates aren't checked against measurements, and an error of 10 kJ/mol changes one 8-fold at 300 °C. The methods share their entropies, whose error can be tenfold too, and isn't in the spread.", "200 °C": {"log10_of_the_rate_per_s": {"ωB97M-V": 1.6, "PBE0-D3(BJ)": 0.9, "r²SCAN-D4": 1.5, "ωB97M(2)": 0.1, "CCSD(T)": 1.1}, "spread_across_methods_in_powers_of_ten": 1.5, "in_ωB97M-V": {"set_by": "the products' parting", "ΔH_kJ_per_mol": 151, "log10_of_the_prefactor_of_exp(−ΔH/RT)_per_s": 18.3}}, "300 °C": {"log10_of_the_rate_per_s": {"ωB97M-V": 4.6, "PBE0-D3(BJ)": 4.0, "r²SCAN-D4": 4.5, "ωB97M(2)": 3.4, "CCSD(T)": 4.1}, "spread_across_methods_in_powers_of_ten": 1.2, "in_ωB97M-V": {"set_by": "the products' parting", "ΔH_kJ_per_mol": 149, "log10_of_the_prefactor_of_exp(−ΔH/RT)_per_s": 18.2}}, "400 °C": {"log10_of_the_rate_per_s": {"ωB97M-V": 6.7, "PBE0-D3(BJ)": 6.2, "r²SCAN-D4": 6.6, "ωB97M(2)": 5.6, "CCSD(T)": 6.3}, "spread_across_methods_in_powers_of_ten": 1.0, "in_ωB97M-V": {"set_by": "the products' parting", "ΔH_kJ_per_mol": 148, "log10_of_the_prefactor_of_exp(−ΔH/RT)_per_s": 18.1}}}, "species": [{"species": "W(CO)5(SMe2)", "name": "pentacarbonyl(dimethyl sulfide)tungsten", "formula": "C7H6O5SW", "spin": "singlet", "spins_tried": ["singlet", "triplet", "quintet"], "starts_relaxed": {"by the learned potential": 38, "by DFT, until clearly higher": 9}, "in_PBE0-D3(BJ)": {"bonds_to_the_centre": [{"ligand": "CO", "count": 4, "distances_Å": {"W–C": 2.035}, "bond_order": 0.86, "relaxed_force_constant_N_per_m": 250, "ligand's_intrinsic_charge_e": -0.09}, {"ligand": "CO", "count": 1, "distances_Å": {"W–C": 1.984}, "bond_order": 1.02, "relaxed_force_constant_N_per_m": 315, "ligand's_intrinsic_charge_e": -0.08}, {"ligand": "SMe2", "count": 1, "distances_Å": {"W–S": 2.54}, "bond_order": 0.38, "relaxed_force_constant_N_per_m": 112, "ligand's_intrinsic_charge_e": 0.27}], "angles_degrees": {"C–W–C": [89, 90, 178, 180], "C–W–S": [89, 91, 179]}, "centre's_charge_e": {"intrinsic": 0.15, "Bader": 1.48}, "dipole_moment_D": 5.74, "highest_filled_level_eV": -6.29, "orbital_gap_eV": 4.46, "zero_point_energy_kJ_per_mol": 314.4, "entropy_at_298_K_J_per_mol_K": 562, "strongest_harmonic_infrared_bands_[cm⁻¹,km/mol]": [[402, 121], [601, 101], [2049, 5455], [2088, 116], [2174, 170]], "atoms_Å": "W 0.000 0.000 0.000; C 0.118 -1.398 -1.474; O 0.209 -2.184 -2.298; C -0.047 1.405 1.472; O -0.049 2.192 2.300; C 1.979 -0.029 0.139; O 3.122 -0.052 0.224; C -0.130 -1.472 1.394; O -0.198 -2.302 2.178; C 0.123 1.480 -1.401; O 0.217 2.306 -2.182; C -3.119 -1.603 -0.536; S -2.531 0.063 -0.202; C -3.230 0.280 1.440; H -2.755 -1.883 -1.523; H -4.208 -1.607 -0.536; H -2.734 -2.302 0.206; H -4.316 0.219 1.380; H -2.941 1.271 1.786; H -2.842 -0.472 2.125"}}, {"species": "W(CO)5", "name": "pentacarbonyltungsten", "formula": "C5O5W", "spin": "singlet", "spins_tried": ["singlet", "triplet", "quintet"], "starts_relaxed": {"by the learned potential": 42, "by DFT, until clearly higher": 4}, "in_PBE0-D3(BJ)": {"bonds_to_the_centre": [{"ligand": "CO", "count": 4, "distances_Å": {"W–C": 2.04}, "bond_order": 0.85, "relaxed_force_constant_N_per_m": 238, "ligand's_intrinsic_charge_e": -0.05}, {"ligand": "CO", "count": 1, "distances_Å": {"W–C": 1.928}, "bond_order": 1.28, "relaxed_force_constant_N_per_m": 385, "ligand's_intrinsic_charge_e": -0.04}], "angles_degrees": {"C–W–C": [89, 90, 178, 179]}, "centre's_charge_e": {"intrinsic": 0.23, "Bader": 1.46}, "dipole_moment_D": 2.82, "highest_filled_level_eV": -6.98, "orbital_gap_eV": 3.47, "zero_point_energy_kJ_per_mol": 109.6, "entropy_at_298_K_J_per_mol_K": 443, "strongest_harmonic_infrared_bands_[cm⁻¹,km/mol]": [[397, 120], [589, 36], [621, 58], [2041, 1027], [2072, 4832]], "atoms_Å": "W 0.000 0.000 0.000; C 0.939 -1.096 -1.442; O 1.513 -1.698 -2.220; C -0.891 1.103 1.466; O -1.339 1.726 2.309; C 1.702 0.277 0.862; O 2.717 0.443 1.375; C -0.261 -1.689 1.114; O -0.358 -2.623 1.759; C 0.305 1.697 -1.091; O 0.524 2.650 -1.675"}}, {"species": "Me2S", "name": "dimethyl sulfide", "formula": "C2H6S", "smiles": "CSC", "spin": "singlet"}], "run_times": ["search over shapes, conformers and spins, with the learned potential OrbMol-v2, 3 runs (9 to 20 atoms): 14 to 313 s each on 4 vCPUs (AMD EPYC).", "PBE0-D3(BJ) relaxations and vibrations, in the DFT code (20 atoms): 3,188 s on 16 vCPUs (AMD EPYC).", "single points in four functionals, with PBE0's charges and bond orders, in the DFT code (20 atoms): 183 s on 16 vCPUs (AMD EPYC).", "PBE0-D3(BJ) relaxations and vibrations, in the DFT code (11 atoms): 1,379 s on 8 vCPUs (AMD EPYC).", "single points in four functionals, with PBE0's charges and bond orders, in the DFT code (11 atoms): 186 s on 8 vCPUs (AMD EPYC).", "PBE0-D3(BJ) relaxations and vibrations, in the DFT code (9 atoms): 12 s on 4 vCPUs (AMD EPYC).", "single points in four functionals, with PBE0's charges and bond orders, in the DFT code (9 atoms): 29 s on 4 vCPUs (AMD EPYC).", "PBE0 single points without and with spin–orbit coupling, in the DFT code, 2 runs (11 to 20 atoms): 8 to 43 s each on 8 vCPUs (AMD EPYC).", "CCSD(T) in a triple-zeta basis, and MP2 in a quadruple-zeta one, in the DFT code (20 atoms): 50 s on one H200.", "CCSD(T) in a triple-zeta basis, and MP2 in a quadruple-zeta one, in the DFT code (11 atoms): 418 s on 16 vCPUs (AMD EPYC).", "PBE0 single points without and with spin–orbit coupling, in the DFT code (9 atoms): 4 s on 4 vCPUs (AMD EPYC).", "CCSD(T) in a triple-zeta basis, and MP2 in a quadruple-zeta one, in the DFT code (9 atoms): 10 s on 8 vCPUs (AMD EPYC).", "PBE0-D3(BJ) single points of the two unrelaxed fragments, in the DFT code (11 atoms): 17 s on 8 vCPUs (AMD EPYC)."]}